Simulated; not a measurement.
{"formula": "KSr2Nb3O9", "space_group": "P-3m1", "property": "orbital make-up of the electronic states", "method": {"name": "r²SCAN, with Löwdin's projections of the states", "program": "our DFT code", "known_error": "In our tests on 61 crystals, our DFT code and VASP agreed within 0.05 eV on a centre and 1 point on a share nine times in ten, but another choice of orbitals often changes a share by 10 to 60% of itself, and typically moves a centre by 0.1 eV, or by 0.3 for an early metal's d and 0.7 for a metal's p."}, "notes": ["Our DFT code projects the states on free atoms' orbitals, made orthogonal by Löwdin's method, and our own script averages over energy, so counts and shares are approximate.", "A shell's centre is the mean energy of the middle 80% of its filled states, over all its element's atoms, and its marks are the means around their 10% and 90% points. Its count includes its share of the bonds, so a formally empty shell has one too.", "What a shell has below the lowest energy that is counted, as in the 2s bands of N, O and F, is left out, so its count can be short.", "Energies are from the Fermi level, and states are counted down to −12 eV, or −17 for K 3p. A shell may have gaps between its marks, so its centre is a mean and needn't be a level. Weight in a distant band can pull a mark far out, and the centre too.", "Densities of states are of both spins, and are converged to about 5%, except beside narrow peaks and in dips. Those at the Fermi level are averaged over about 0.1 eV, so beside a steep edge they take in its tail.", "The empty d shell of K isn't projected on, though those of Ca, Sr and Ba are. So the other atoms' figures take in part of that weight, and can read up to about a fifth higher than they would beside one of those three.", "The rest of the states lies in shells that aren't named, such as most elements' outer s, or in no orbital, as between the atoms. Most metals' empty p shells aren't projected on, so their neighbours' counts and shares take in part of that weight.", "The empty d shell of Sr is projected on for the shares, and not for the counts.", "The d shell of Sr is wide enough to take in part of the neighbours' states, so its weight at the Fermi level can be too high."], "structure": {"cell": {"a": 5.69, "c": 6.962}, "sites": [["K", "1a", 0, 0, 0], ["Sr", "2d", "1/3", "2/3", 0.3305], ["Nb", "1b", 0, 0, 0.5], ["Nb", "2d", "1/3", "2/3", 0.8355], ["O", "3e", 0.5, 0, 0], ["O", "6i", 0.1691, 0.8309, 0.6615]], "relaxed_in": "r²SCAN", "starting_structure": "a calculated one, made by putting other elements into a structure from the Materials Project or the Crystallography Open Database and relaxing it with the learned potential PET-OMat"}, "values": {"filled_shells": {"K 3p": {"electrons_per_atom": 5.9, "centre_eV": -14.69, "lower_mark_eV": -14.7, "upper_mark_eV": -14.6}, "Nb 4d": {"electrons_per_atom": 2.8, "centre_eV": -5.82, "lower_mark_eV": -8.1, "upper_mark_eV": -0.3}, "O 2p": {"electrons_per_atom": 5.0, "centre_eV": -5.63, "lower_mark_eV": -7.6, "upper_mark_eV": -4.1}}, "states_at_the_fermi_level_per_eV_per_atom": 0.21, "mean_states_per_eV_per_atom_in_ranges_from_the_fermi_level": {"−1.5 to 0 eV": 0.089, "−0.3 to 0 eV": 0.19, "0 to 0.3 eV": 0.22, "0 to 1.5 eV": 0.33}, "shares_at_the_fermi_level_percent": {"Nb 4d": 84, "O 2p": 12, "Sr 4d": 2, "the rest": 2}, "states_at_the_fermi_level_per_eV_per_atom_of_its_element": {"Sr 4d": 0.031, "Nb 4d": 0.86, "O 2p": 0.042}}, "ground_state": {"method": "r²SCAN", "program": "our DFT code", "energy_above_hull_meV_per_atom": 0, "magnetic_order": "none"}, "notes_on_the_results": {"notes": ["Within 1.5 eV of the Fermi level the density of states, per eV and atom and averaged over about 0.1 eV, is highest (0.64) at the upper end of that range. Unaveraged, it is under 0.002, as in a gap or a very light band, from about −3.49 to −0.89 eV.", "The remaining notes are on the crystal's structure and ground state.", "The ground state's Fermi level lies about 0.9 eV above a gap of about 2.6 eV, with 2 electrons between them for every 15 atoms."]}, "run_times": {"this_property": ["Our DFT code, r²SCAN single point with density of states, 2 runs (15 atoms, 245 k-points, 1,690-point k-mesh for the density of states): 15 to 21 s each on 16 vCPUs.", "Of these, the runs added for the analysis of the shells (methods run: r²SCAN) used 4.0 vCPU-minutes.", "Of these, the runs added for the analysis of the Fermi level (methods run: r²SCAN) used 5.6 vCPU-minutes.", "A calculation may also rest on runs that weren't added for it."]}}